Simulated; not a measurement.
{"formula": "Ca3SiO4Cl2", "space_group": "P2_1/c", "property": "effective masses", "method": {"name": "r²SCAN without spin–orbit coupling or phonons, as the bare bands' conductivity masses, averaged over each edge's carriers at 300 K", "program": "The DFT code and BoltzTraP2 26.3.1", "known_error": "We have no test on bands as narrow as its holes', whose masses depend strongly on the functional, and whose real carriers often hop as small polarons, while in our tests the electrons' masses of 12 semiconductors were 8% off HSE06's."}, "notes": ["A carrier's mass is the harmonic mean over directions.", "The distance to the next band is the least at one k-point, among the states within 0.1 eV of the edge.", "Coordinates of k are in the reciprocal axes of the conventional cell.", "The remaining notes are on the crystal's structure and ground state.", "A real form can lie above another if it is made at high pressure or temperature. DFT can also misrank two forms, as r²SCAN puts rutile above anatase, and hcp Co above bcc.", "The gap in r²SCAN is typically 20 to 30% too narrow, by our tests."], "caution": "The crystal's structure or ground state is in some doubt; see the notes after the results.", "values": {"electron_mass_mₑ": 0.57, "electron_masses_by_direction_mₑ": {"at 14° from the normal to the bc plane": 0.49, "along b": 0.6, "at 14° from c": 0.63}, "electron_density_of_states_mass_mₑ": 0.55, "effective_density_of_conduction_states_at_300_K_per_cm3": 1e+19, "conduction_bottom_at": "Γ", "distance_to_the_next_conduction_band_eV": 0.27, "hole_mass_mₑ": 5.5, "hole_masses_by_direction_mₑ": {"at 2° from [10−1]": 4.8, "along b": 5.9, "at 26° from a": 5.9}, "hole_density_of_states_mass_mₑ": 6.8, "effective_density_of_valence_states_at_300_K_per_cm3": 4.5e+20, "valence_top_at": "near k = (0.49, 0.31, 0)", "distance_to_the_next_valence_band_eV": 0.0}, "structure": {"cell": {"a": 5.892, "b": 10.183, "c": 10.95, "beta": 90}, "sites": [["Ca", "4e", 0.0682, 0.2082, 0.1195], ["Ca", "4e", 0.2521, 0.554, 0.1188], ["Ca", "4e", 0.4317, 0.6141, 0.6242], ["Si", "4e", 0.4316, 0.7396, 0.3707], ["O", "4e", 0.266, 0.7256, 0.9857], ["O", "4e", 0.2653, 0.7151, 0.2547], ["O", "4e", 0.3887, 0.1481, 0.6717], ["O", "4e", 0.4218, 0.1114, 0.0855], ["Cl", "4e", 0.0484, 0.0543, 0.8553], ["Cl", "4e", 0.2252, 0.1043, 0.3994]], "relaxed_in": "r²SCAN", "starting_structure": "a measured one from the Crystallography Open Database"}, "ground_state": {"method": "r²SCAN", "program": "dft", "energy_above_hull_meV_per_atom": 9, "magnetic_order": "none"}, "notes_on_the_results": {"notes": ["The remaining notes are on the crystal's structure and ground state.", "The crystal lies 9 meV per atom above another structure of this formula, a measured one (COD 2106044) in space group P2_1/c too but with its atoms arranged differently."]}, "run_times": {"this_property": ["r²SCAN single point with band energies, 5 runs (40 atoms, 16 k-points): from 24 s (bands at 32 k-points) to 3.2 min (bands at 320 k-points) on 16 vCPUs (AMD EPYC), summing to 6.9 min.", "r²SCAN single point with band energies (40 atoms, 16 k-points, bands at 1 k-point): 24 s on 4 vCPUs (AMD EPYC).", "BoltzTraP2, band interpolation and Boltzmann transport (40 atoms, 14 bands, 474 irreducible k-points): 5 s on 4 vCPUs (AMD EPYC).", "Together these used 1.9 vCPU-hours."]}}